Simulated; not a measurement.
{"formula": "C13H20Cl2N2Ru", "space_group": "Cc", "property": "orbital make-up of the electronic states", "method": {"name": "r²SCAN+rVV10, with Löwdin's projections of the states", "program": "our DFT code", "known_error": "In our tests on 61 crystals, our DFT code and VASP agreed within 0.05 eV on a centre and 1 point on a share nine times in ten, but another choice of orbitals often changes a share by 10 to 60% of itself, and typically moves a centre by 0.1 eV, or by 0.3 for an early metal's d and 0.7 for a metal's p."}, "notes": ["Our DFT code projects the states on free atoms' orbitals, made orthogonal by Löwdin's method, and our own script averages over energy, so counts and shares are approximate.", "A shell's centre is the mean energy of the middle 80% of its filled states, over all its element's atoms, and its marks are the means around their 10% and 90% points. Its count includes its share of the bonds, so a formally empty shell has one too.", "Energies are from the valence-band top, and states are counted down to −12 eV. A shell may have gaps between its marks, so its centre is a mean and needn't be a level. Weight in a distant band can pull a mark far out, and the centre too.", "The shares of the highest filled and the lowest empty state are means over any states that are degenerate with them. Those within 0.3 eV can differ, since a flatter band nearby can outweigh that state.", "The rest of the states lies in shells that aren't named, such as most elements' outer s, or in no orbital, as between the atoms. Most metals' empty p shells aren't projected on, so their neighbours' counts and shares take in part of that weight.", "The remaining notes are on the crystal's structure and ground state.", "In a crystal of molecules, the gap in r²SCAN+rVV10 was typically 35 to 45% narrower than by G₀W₀ in our tests."], "caution": "Some of these results are doubtful; see the notes after them.", "values": {"filled_shells": {"N 2p": {"electrons_per_atom": 3.6, "centre_eV": -6.35, "lower_mark_eV": -11.2, "upper_mark_eV": -2.7}, "H 1s": {"electrons_per_atom": 0.7, "centre_eV": -6.05, "lower_mark_eV": -10.2, "upper_mark_eV": -3.2}, "Ru 4d": {"electrons_per_atom": 6.7, "centre_eV": -1.7, "lower_mark_eV": -5.0, "upper_mark_eV": -0.1}, "C 2p": {"electrons_per_atom": 2.9, "centre_eV": -5.25, "lower_mark_eV": -9.0, "upper_mark_eV": -1.8}, "Cl 3p": {"electrons_per_atom": 5.5, "centre_eV": -2.25, "lower_mark_eV": -4.1, "upper_mark_eV": -0.8}}, "shares_within_0.3_eV_of_the_valence_band_top_percent": {"Ru 4d": 67, "Cl 3p": 24, "C 2p": 5, "H 1s": 3, "the rest": 1}, "shares_within_0.3_eV_of_the_conduction_band_bottom_percent": {"Ru 4d": 52, "Cl 3p": 21, "C 2p": 13, "N 2p": 3, "H 1s": 2, "the rest": 7}, "shares_of_the_highest_filled_state_percent": {"Ru 4d": 68, "Cl 3p": 26, "C 2p": 4, "H 1s": 2, "the rest": 1}, "shares_of_the_lowest_empty_state_percent": {"Ru 4d": 53, "Cl 3p": 20, "C 2p": 12, "H 1s": 3, "N 2p": 3, "the rest": 9}}, "structure": {"cell": {"a": 11.863, "b": 10.876, "c": 11.099, "beta": 93.6}, "sites": [["N", "4a", -0.0032, 0.0866, -0.0082], ["N", "4a", 0.0164, 0.1036, 0.5543], ["H", "4a", 0.0743, 0.1774, 0.1486], ["H", "4a", 0.0988, 0.0621, 0.7269], ["H", "4a", 0.1123, 0.3977, 0.1582], ["H", "4a", 0.118, 0.3335, 0.0119], ["H", "4a", 0.106, 0.4621, 0.4161], ["H", "4a", 0.2048, 0.4707, 0.7545], ["H", "4a", 0.19, 0.2522, 0.431], ["H", "4a", 0.2122, 0.0103, 0.9442], ["H", "4a", 0.2365, 0.1963, 0.583], ["H", "4a", 0.2414, 0.1538, 0.8772], ["H", "4a", 0.2878, 0.3368, 0.7397], ["H", "4a", 0.3273, 0.4759, 0.6715], ["H", "4a", 0.2948, 0.2987, 0.0292], ["H", "4a", 0.3327, 0.0274, 0.86], ["H", "4a", 0.34, 0.2458, 0.1824], ["H", "4a", 0.4286, 0.0365, 0.2005], ["H", "4a", 0.4203, 0.1695, 0.6043], ["H", "4a", 0.4248, 0.1038, 0.4585], ["H", "4a", 0.4398, 0.4357, 0.879], ["H", "4a", 0.4838, 0.3424, 0.4327], ["Ru", "4a", 0.0159, 0.3032, 0.5575], ["C", "4a", 0.0505, 0.0923, 0.1047], ["C", "4a", 0.0619, 0.0265, 0.643], ["C", "4a", 0.0827, 0.4082, 0.0637], ["C", "4a", 0.1169, 0.4696, 0.5137], ["C", "4a", 0.1918, 0.3869, 0.5764], ["C", "4a", 0.1952, 0.2675, 0.5278], ["C", "4a", 0.255, 0.4188, 0.6933], ["C", "4a", 0.2797, 0.0738, 0.9224], ["C", "4a", 0.3367, 0.2292, 0.0859], ["C", "4a", 0.3418, 0.1089, 0.0391], ["C", "4a", 0.4178, 0.0283, 0.1029], ["C", "4a", 0.4541, 0.0933, 0.5531], ["C", "4a", 0.478, 0.4676, 0.9638], ["Cl", "4a", 0.0417, 0.2851, 0.7762], ["Cl", "4a", 0.4894, 0.2107, 0.8413]], "relaxed_in": "r²SCAN+rVV10", "starting_structure": "a measured one from the Crystallography Open Database"}, "ground_state": {"method": "r²SCAN+rVV10", "program": "our DFT code", "energy_above_hull_meV_per_atom": 188, "magnetic_order": "none"}, "notes_on_the_results": {"notes": ["What a shell has below the lowest energy that is counted, as in the 2s bands of N, O and F, is left out, so its count can be short. That limit may run through a band here, so the marks and centres of N 2p and H 1s may depend on it.", "The remaining notes are on the crystal's structure and ground state.", "Its volume ends 6% smaller than in the measured structure from which it began. The calculation leaves out thermal and zero-point expansion."]}, "run_times": {"this_property": ["Our DFT code, r²SCAN+rVV10 single point with density of states (76 atoms, 3×3×3 k-mesh, 245-point k-mesh for the density of states): 7.8 min on 16 vCPUs (Intel Xeon)."]}}